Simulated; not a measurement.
{"formula": "Cu2MgO4", "space_group": "I4_1/a", "property": "phonon spectrum", "method": {"name": "harmonic phonons by finite displacements in r²SCAN", "program": "The DFT code for the forces and phonopy 4.13 for the interpolation, with our own scripts for the force constants and sums", "known_error": "In our tests of r²SCAN on insulators without moments, the highest optical frequency at Γ, without any longitudinal shift, was typically 1.3% from the measured one (91 crystals) and the entropy at 298 K 1.2% (62), with nine in ten within about 6 and 4%, but one soft polar mode was 30% too low."}, "notes": ["The force constants are from frozen waves at 4 distinct wavevectors, on a superlattice that is at least 10 Å across.", "The LO–TO splitting is from Born charges and ε∞ found by perturbation theory with r²SCAN.", "The optical frequencies at Γ are without the shift of the longitudinal modes.", "The sums over the modes are given whether or not the crystal survives to each temperature, and leave out anharmonicity and thermal expansion.", "An instability between the calculated wavevectors could be missed, as could a weak one to a uniform strain.", "The Debye temperature is that of a Debye spectrum with the same mean frequency, and can lie far from the usual one, which rests on the sound waves.", "The dispersion's lines are in the reciprocal axes of the conventional cell, and run from Γ up to the wave that doubles the primitive cell. A point with * is interpolated, which is least sure for the lowest branches, and can make a real mode imaginary. At ζ = 0 the longitudinal modes have their shift for that direction.", "Wavevectors q are in the reciprocal axes of the conventional cell.", "The remaining notes are on the crystal's structure and ground state.", "In our tests on oxides and fluorides of Cu or Ag that is beyond divalent, the gap in r²SCAN was typically 45 to 65% narrower than HSE06's, which may itself be too wide."], "caution": "The crystal's structure or ground state is in some doubt; see the notes after the results.", "structure": {"origin_choice": 2, "cell": {"a": 5.368, "c": 9.313}, "sites": [["Cu", "8c", 0, 0, 0], ["Mg", "4b", 0, 0.25, 0.625], ["O", "16f", 0.1569, 0.0468, 0.8272]], "relaxed_in": "r²SCAN", "starting_structure": "a calculated one from the Materials Project"}, "values": {"has_imaginary_modes": false, "highest_frequency_cm-1": 708, "optical_frequencies_at_gamma_cm-1": [127, 177, 185, 185, 198, 198, 217, 225, 232, 242, 242, 258, 258, 292, 292, 316, 316, 335, 378, 379, 379, 426, 431, 498, 498, 510, 532, 570, 577, 586, 586, 610, 610, 612, 675, 675, 675, 681, 707], "highest_longitudinal_frequency_at_gamma_cm-1": 708, "frequencies_at_zone_boundary_cm-1": {"q = (0, 0, 1)": [75, 75, 121, 121, 139, 139, 175, 175, 212, 212, 228, 228, 245, 245, 265, 265, 294, 294, 348, 348, 352, 352, 376, 376, 404, 404, 507, 507, 524, 524, 548, 548, 576, 576, 630, 630, 658, 658, 692, 692, 695, 695], "q = (1/2, 0, 1/2)": [102, 112, 129, 136, 158, 160, 170, 172, 190, 211, 221, 227, 243, 245, 260, 262, 281, 314, 330, 333, 362, 363, 377, 387, 398, 406, 476, 500, 523, 535, 540, 567, 591, 595, 628, 633, 643, 670, 676, 680, 689, 702], "q = (1/2, 1/2, 0)": [133, 133, 141, 141, 152, 152, 180, 180, 198, 198, 217, 217, 240, 240, 260, 260, 304, 304, 330, 330, 356, 356, 384, 384, 399, 399, 467, 467, 521, 521, 568, 568, 602, 602, 627, 627, 663, 663, 675, 675, 694, 694]}, "dispersion_cm-1": {"(ζ, 0, 0)": {"ζ = 0": [0, 0, 0, 127, 177, 185, 185, 198, 198, 217, 225, 232, 242, 251, 258, 258, 292, 309, 316, 316, 335, 378, 379, 395, 426, 431, 498, 498, 510, 532, 570, 577, 586, 600, 610, 610, 612, 675, 675, 681, 705, 707], "ζ = 1/2*": [88, 96, 138, 148, 156, 160, 166, 169, 186, 212, 213, 235, 249, 259, 264, 276, 277, 304, 319, 332, 360, 364, 377, 389, 395, 418, 485, 493, 511, 519, 557, 573, 593, 602, 625, 633, 635, 668, 672, 678, 698, 702], "ζ = 1": [75, 75, 121, 121, 139, 139, 175, 175, 212, 212, 228, 228, 245, 245, 265, 265, 294, 294, 348, 348, 352, 352, 376, 376, 404, 404, 507, 507, 524, 524, 548, 548, 576, 576, 630, 630, 658, 658, 692, 692, 695, 695]}, "(ζ, ζ, 0)": {"ζ = 0": [0, 0, 0, 127, 177, 185, 185, 198, 198, 217, 225, 232, 242, 251, 258, 258, 292, 309, 316, 316, 335, 378, 379, 395, 426, 431, 498, 498, 510, 532, 570, 577, 586, 600, 610, 610, 612, 675, 675, 681, 705, 707], "ζ = 1/4*": [76, 85, 123, 137, 164, 168, 178, 182, 195, 204, 210, 236, 242, 261, 263, 265, 290, 304, 311, 329, 356, 369, 377, 389, 405, 423, 479, 488, 515, 526, 564, 576, 600, 600, 615, 622, 634, 667, 670, 686, 699, 702], "ζ = 1/2": [133, 133, 141, 141, 152, 152, 180, 180, 198, 198, 217, 217, 240, 240, 260, 260, 304, 304, 330, 330, 356, 356, 384, 384, 399, 399, 467, 467, 521, 521, 568, 568, 602, 602, 627, 627, 663, 663, 675, 675, 694, 694]}, "(0, 0, ζ)": {"ζ = 0": [0, 0, 0, 168, 177, 185, 187, 198, 198, 218, 225, 232, 242, 242, 258, 258, 292, 292, 316, 316, 335, 378, 379, 379, 431, 431, 498, 498, 510, 532, 570, 577, 586, 586, 610, 610, 614, 675, 675, 675, 707, 708], "ζ = 1/2*": [59, 59, 125, 159, 159, 159, 161, 179, 184, 220, 220, 224, 226, 255, 255, 280, 294, 294, 330, 337, 337, 371, 390, 390, 402, 409, 500, 500, 516, 536, 566, 566, 569, 574, 623, 623, 628, 683, 683, 684, 692, 703], "ζ = 1": [75, 75, 121, 121, 139, 139, 175, 175, 212, 212, 228, 228, 245, 245, 265, 265, 294, 294, 348, 348, 352, 352, 376, 376, 404, 404, 507, 507, 524, 524, 548, 548, 576, 576, 630, 630, 658, 658, 692, 692, 695, 695]}}, "density_of_states": {"bin_width_cm-1": 40, "percent_of_modes": [0, 1, 3, 8, 9, 9, 8, 5, 6, 9, 3, 1, 5, 4, 6, 7, 7, 7]}, "mean_frequency_cm-1": 385, "mean_frequency_by_element_cm-1": {"Cu": 290, "Mg": 227, "O": 473}, "debye_temperature_of_the_mean_frequency_K": 739, "widest_gap_cm-1": 34, "branch_groups": [{"branches": 26, "range_cm-1": [0, 431], "kinetic_energy_percent": {"O": 39, "Cu": 38, "Mg": 23}}, {"branches": 16, "range_cm-1": [465, 708], "kinetic_energy_percent": {"O": 86, "Cu": 14}}], "zero_point_energy_meV_per_atom": 71.7, "vibrational_free_energy_meV_per_atom": {"50 K": 72, "100 K": 71, "200 K": 63, "298 K": 49, "600 K": -28, "1000 K": -187}, "vibrational_entropy_J_per_K_mol_atoms": {"50 K": 0.6, "100 K": 3.4, "200 K": 10.4, "298 K": 17.0, "600 K": 31.7, "1000 K": 43.7}, "isochoric_heat_capacity_J_per_K_mol_atoms": {"50 K": 1.8, "100 K": 6.6, "200 K": 14.1, "298 K": 18.4, "600 K": 22.9, "1000 K": 24.2}, "isochoric_specific_heat_at_298_K_J_per_g_K": 0.599, "mean_on_site_force_constant_N_per_m": {"Cu": 429, "Mg": 82, "O": 238}, "rms_displacement_along_one_axis_at_298_K_Å": {"Cu": 0.062, "Mg": 0.096, "O": 0.076}, "rms_displacement_along_one_axis_at_0_K_Å": {"Cu": 0.036, "Mg": 0.059, "O": 0.053}, "rms_displacement_by_axis_at_298_K_Å": {"Cu": {"c": 0.058, "perpendicular to c": 0.065}, "Mg": {"c": 0.119, "perpendicular to c": 0.082}, "O": {"c": 0.071, "perpendicular to c": 0.079}}}, "ground_state": {"method": "r²SCAN", "program": "dft", "energy_above_hull_meV_per_atom": 12, "magnetic_order": "none"}, "notes_on_the_results": {"notes": ["The zone's boundary is listed only where a wave doubles the cell. The softest mode there has 50% of its kinetic energy on Cu, 37% on O and 13% on Mg.", "The remaining notes are on the crystal's structure and ground state.", "The crystal's relaxation moved far from the starting structure."]}, "run_times": {"this_property": ["r²SCAN single point (14 atoms, 8×8×8 k-mesh): 19 s on 4 vCPUs (AMD EPYC).", "r²SCAN single point, 55 runs: from 20 s (14 atoms, 8×8×8 k-mesh) to 93 s (28 atoms, 256 k-points) on 16 vCPUs (AMD EPYC), summing to 44 min.", "r²SCAN DFPT permittivity and Born charges with their ground state (14 atoms, 6×6×6 k-mesh, further k-points of its own for the field's response): 11 s on 16 vCPUs (AMD EPYC).", "phonopy, phonon spectrum and thermal properties from given force constants (14 atoms): 5 s on 4 vCPUs (AMD EPYC).", "phonopy, phonon density of states from given force constants (14 atoms): 3 s on 4 vCPUs (AMD EPYC).", "phonopy, phonon dispersion from given force constants (14 atoms): 1 s on 4 vCPUs (AMD EPYC).", "Together these used 12 vCPU-hours."]}}